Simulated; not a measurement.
{"formula": "HfTe6Cl6", "space_group": "Pbcm", "property": "spin–orbit splittings at the band edges", "method": {"name": "r²SCAN with spin–orbit coupling", "program": "dft", "known_error": "In our tests on 11 semiconductors with no atom heavier than tellurium, r²SCAN's split-off energies were typically 5% under the measured ones (in Carrier and Wei, arXiv:cond-mat/0403409), while its gaps are usually too narrow, and its spin splittings have had only one test against measurement (Sakano et al., arXiv:1205.3005)."}, "notes": ["The bands, and so the gap, were made self-consistent with spin–orbit coupling, with no atom moved.", "The crystal has an inversion, which with time reversal keeps every level twofold, so no band's spins are split.", "Coordinates of k are in the reciprocal axes of the conventional cell.", "The remaining notes are on the crystal's structure and ground state.", "The gap in r²SCAN+rVV10 is typically 20 to 30% too narrow, by our tests."], "caution": "Some of these results are doubtful; see the notes after them.", "values": {"r²SCAN_gap_without_the_coupling_eV": 1.35, "r²SCAN_gap_with_the_coupling_eV": 1.25, "valence_top_at": "Γ", "conduction_bottom_at": "near k = (0.01, 0.34, 0.19)", "valence_spin_splitting_meV": 0, "valence_spin_splitting_coefficient_α_eV_Å": 0, "conduction_spin_splitting_meV": 0, "conduction_spin_splitting_coefficient_α_eV_Å": 0}, "structure": {"cell": {"a": 10.936, "b": 10.929, "c": 13.167}, "sites": [["Hf", "4d", 0.2373, 0.2018, 0.25], ["Te", "4c", 0.516, 0.25, 0], ["Te", "4d", 0.2296, 0.7637, 0.25], ["Te", "8e", 0.1143, 0.6296, 0.5255], ["Te", "8e", 0.3207, 0.5985, 0.1011], ["Cl", "4d", 0.0677, 0.0578, 0.25], ["Cl", "4d", 0.4127, 0.337, 0.25], ["Cl", "8e", 0.1434, 0.1708, 0.6183], ["Cl", "8e", 0.3414, 0.0747, 0.1198]], "relaxed_in": "r²SCAN+rVV10", "starting_structure": "a measured one from the Crystallography Open Database"}, "ground_state": {"method": "r²SCAN+rVV10", "program": "dft", "energy_above_hull_meV_per_atom": 0, "magnetic_order": "none"}, "notes_on_the_results": {"notes": ["Without the coupling, the valence edge at Γ has three levels within 40 meV. With it, the second pair of levels there lies 39 meV lower than the first, and the third 169 meV lower. The closest fit to one threefold level has a split-off energy of 146 meV. That doesn't count as a value, since without the coupling another level lies only 84 meV beyond them, and may be among those pairs.", "Without the coupling, the conduction edge isn't a threefold level that lies clear of the other bands, so it gets no split-off energy."]}, "run_times": {"this_property": ["r²SCAN single point, 2 runs (52 atoms): 26 s (8 k-points) and 34 s (36 k-points) on 16 vCPUs (Intel Xeon).", "r²SCAN single point with band energies, 4 runs (52 atoms, 8 k-points): from 30 s (bands at 5 k-points) to 91 s (bands at 34 k-points) on 16 vCPUs (Intel Xeon), summing to 4.0 min.", "r²SCAN+SOC single point with band energies (52 atoms, 8 k-points, with a search for the band edges over many further k-points): 2.0 min on 16 vCPUs (Intel Xeon).", "Together these used 1.9 vCPU-hours."]}}